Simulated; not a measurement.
{"formula": "Sc4IrPt3", "space_group": "Pmmm", "property": "relaxed structure and formation energy", "method": {"name": "r²SCAN", "program": "our DFT code", "known_error": "On alloys and other crystals with few anions or none in our tests, it missed measured formation enthalpies by 0.05 eV per atom and volumes by 1.5% on average. Its competing phases and elements may have used any of our builds. Put on one zero, their energies agreed within 0.13 meV per atom in nine of ten, but about one magnetic run in fifty ended in another state."}, "notes": ["A learned potential took the relaxation's first steps, and DFT finished it. No distortion of lower symmetry was looked for, except any that an order of spins or orbitals brings, so the crystal may be unstable against one.", "The values with spin–orbit coupling rest on a further run, with no atom moved. All the others leave it out. In our tests on six compounds, our DFT code and VASP differed by 0.01 eV per atom on average in the coupling's effect on the formation energy.", "The hull is built from a list of measured and predicted phases of these elements, in the same method. Most of those were relaxed by a learned potential and then loosely by DFT, which in a few left the potential's cell as it was.", "In our tests the cohesive energies of 22 transition metals missed by 0.4 eV per atom on average, and a compound carries its elements' errors in proportion.", "The states at the Fermi level are averaged over about 0.1 eV.", "A label such as Sc1 counts that element's sites, in the structure's order.", "The formation energy is relative to hcp Sc (ferromagnetic in r²SCAN, unlike the real metal; the moments lower that metal by about 40 meV per Sc atom), fcc Ir and fcc Pt.", "Our list of phases has no other structure of this formula, so none was compared."], "structure": {"cell": {"a": 3.198, "b": 4.669, "c": 9.34}, "sites": [["Sc", "1a", 0, 0, 0], ["Sc", "1c", 0, 0, 0.5], ["Sc", "2r", 0, 0.5, 0.2459], ["Ir", "1f", 0.5, 0.5, 0], ["Pt", "1h", 0.5, 0.5, 0.5], ["Pt", "2s", 0.5, 0, 0.2478]], "relaxed_in": "r²SCAN", "before_relaxation": {"source": "a calculated one from the Alexandria database", "space_group": "Pmmm", "cell": {"a": 3.204, "b": 4.702, "c": 9.404}, "sites": [["Sc", "1a", 0, 0, 0], ["Sc", "1c", 0, 0, 0.5], ["Sc", "2r", 0, 0.5, 0.2462], ["Ir", "1f", 0.5, 0.5, 0], ["Pt", "1h", 0.5, 0.5, 0.5], ["Pt", "2s", 0.5, 0, 0.2483]]}}, "values": {"formation_energy_eV_per_atom": -1.249, "energy_above_hull_meV_per_atom": 21, "cohesive_energy_eV_per_atom": 6.28, "band_gap_eV": 0.0, "states_at_fermi_level_per_eV_per_atom": 0.49, "unenhanced_sommerfeld_coefficient_mJ_per_K2_per_mol_of_atoms": 1.16, "density_g_per_cm3": 11.4, "volume_Å3_per_atom": 17.43, "magnetic_order": "none", "formation_energy_with_spin_orbit_eV_per_atom": -1.223, "band_gap_with_spin_orbit_eV": 0.0, "states_at_fermi_level_with_spin_orbit_per_eV_per_atom": 0.51, "dimensions_of_bonding": 3, "is_polar": false, "nearest_neighbours_Å": {"Sc–Ir": 2.8, "Sc–Pt": 2.81}, "neighbours": {"Sc1": "4 Pt at 2.81 Å, 4 Ir at 2.83 Å and 6 Sc (2 at 3.20 and 4 at 3.27 Å)", "Sc2": "8 Pt (4 at 2.83 and 4 at 2.85 Å) and 6 Sc (2 at 3.20 and 4 at 3.33 Å)", "Sc3": "2 Ir at 2.80 Å, 6 Pt (4 at 2.83 and 2 at 2.86 Å) and 6 Sc (2 at 3.20, 2 at 3.27 and 2 at 3.33 Å)", "Ir": "8 Sc (4 at 2.80 and 4 at 2.83 Å), 2 Ir at 3.20 Å and 4 Pt at 3.29 Å", "Pt1": "8 Sc (4 at 2.83 and 4 at 2.86 Å) and 6 Pt (2 at 3.20 and 4 at 3.32 Å)", "Pt2": "8 Sc (2 at 2.81, 4 at 2.83 and 2 at 2.85 Å), 4 Pt (2 at 3.20 and 2 at 3.32 Å) and 2 Ir at 3.29 Å"}, "lowest_mixture_of_other_formulas": [{"formula": "ScPt", "space_group": "Cmcm", "share_of_atoms": 0.75, "formation_energy_eV_per_atom": -1.32, "structure_is_from": "OQMD"}, {"formula": "ScIr", "space_group": "Pm-3m", "share_of_atoms": 0.25, "formation_energy_eV_per_atom": -1.122, "structure_is_from": "the Materials Project"}], "energy_above_that_mixture_meV_per_atom": 21}, "notes_on_the_results": {"notes": ["The ScPt in the mixture lies 15 meV per atom below a measured form, which is in space group Pm-3m (COD 1523662).", "The relaxed crystal is itself among the listed phases, one from Alexandria.", "No lower state came from starting with parallel spins."]}, "run_times": {"relaxation_and_ground_state": ["The learned potential PET-MAD, first guess at the structure, which DFT may not use (8 atoms): 11 s on 4 vCPUs (AMD EPYC).", "Our DFT code, r²SCAN single point, 5 runs (8 atoms): from 9 s (240 k-points, light settings) to 20 s (616 k-points) on 4 vCPUs (AMD EPYC), summing to 73 s.", "Our DFT code, r²SCAN relaxation, 2 runs (8 atoms): 10 s (270 k-points, 4 steps) and 14 s (616 k-points, 6 steps) on 16 vCPUs (AMD EPYC).", "Our DFT code, r²SCAN single point with band energies (8 atoms, 324 k-points, bands at 269 k-points): 6 s on 16 vCPUs (AMD EPYC).", "Our DFT code, r²SCAN single point with density of states (8 atoms, 150 k-points, 1,200-point k-mesh for the density of states): 16 s on 4 vCPUs (AMD EPYC).", "Our DFT code, r²SCAN+SOC single point with density of states (8 atoms, 150 k-points, 1,200-point k-mesh for the density of states): 25 s on 16 vCPUs (AMD EPYC).", "Together these used 21 vCPU-minutes."]}}